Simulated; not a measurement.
{"material": "amorphous SiO₂/largely crystalline HfO₂ with an oxide layer of 75% V and 25% Ta", "family": "dipole layers between amorphous silica and largely crystalline hafnia", "design": {"dopant": "Ta", "codopant": "V", "share": 75}, "added_cations_1e14_per_cm2": {"Ta": 1.81, "V": 5.44}, "method": "Learned potentials made this structure. NEP89 quenched the two films, and PET-MAD relaxed them, and then, with every mass set to 25 u, melted the middle of the stack at 5000 K, held it at 3200 K for 4.5 ps, cooled it to 1400 K in 9 ps and then to 100 K, and relaxed it. r²SCAN at 500 eV (PAW, Γ point, dipole correction) then relaxed it for up to 12 steps, towards 0.12 eV/Å. Atoms tagged 0 stayed where the potentials put them, and those tagged 2 moved as one body. The undoped stacks' and crystalline oxides' values were calculated beforehand in the DFT code, with the same PAW files. A threshold shift is the vacuum step of a blank, which is the same stack with a layer of HfO₂, less this stack's.", "check_against_measurements": "This method missed its check: for six elements, differences between mean shifts were 0.32 V off, where 0.25 was allowed and predicting no change gives 0.44. That supports a large change's direction, and not its size. The other quantities are unchecked. No measured shift was compared for V.", "limits": "There is no silicon channel, gate metal or fixed charge, and the layer was put at the interface by hand. The potentials have no explicit long-range electrostatics. PET-MAD's energies favour large dipoles more than r²SCAN's do, so it probably exaggerates differences between layers. The slab's free faces can set its gap. The melt's height is fixed by an assumed volume for each oxide, which the added thickness mostly repeats.", "note": "This is one small glass. Its step scatters from glass to glass by 0.6 to 1.2 V, depending on the layer, so only the mean of many is a prediction. A state's shares are as the DFT code divides it among the atoms, and another division would give other shares.", "zero_of_the_shifts": "The blank only adds HfO₂ to HfO₂, which should shift nothing, yet its vacuum step lies 0.26 ± 0.05 V from that of the stack with no layer, for an unknown cause. So the zero of these shifts is unsure by about that much, and those from the blank were mostly more negative than the measured ones.", "threshold_shift_of_all_cells_V": {"mean": -0.383, "standard_error": 0.068, "cells": 124, "mean_from_the_stack_with_no_layer": -0.123}, "r2SCAN": {"vacuum_step_hafnia_less_silica_eV": -0.314, "slab_gap_eV": 1.545, "highest_filled_state_shares": {"O": 0.96, "Si": 0.0, "Hf": 0.04, "V": 0.0, "Ta": 0.0}, "lowest_empty_state_shares": {"O": 0.27, "Si": 0.01, "Hf": 0.02, "V": 0.71, "Ta": 0.0}, "threshold_shift_V": -1.256, "largest_force_left_eV_per_angstrom": 0.081, "dopants": {"Ta": {"effective_coordination_number": 5.31, "oxygen_bond_angstrom": 1.957, "share_of_its_oxygens_on_Si": 0.08, "share_of_its_oxygens_on_Hf": 0.92}, "V": {"effective_coordination_number": 3.92, "oxygen_bond_angstrom": 1.727, "share_of_its_oxygens_on_Si": 0.29, "share_of_its_oxygens_on_Hf": 0.58}}, "Si_O_Si_bridges": 43, "oxygens_on_one_Si": 10, "O_O_bonds": 0}, "structure_from_the_learned_potentials": {"cell_angstrom": [10.5, 10.5, 30.0], "elements": "O Si Si O O Si Si O O Si O O O O O O Si Si O O O O O Si O O O O O Si O O Si Si Si O O O O O Si O Si O O Si O Si O O O O O O Si Si Si O Si O Si O O O O O Si Si Si O O O O O O O Hf O O Hf Hf O Hf O Hf O O Hf O O O Hf O O Hf O Hf O O Hf O O O O Hf O O O Hf Hf O O O Hf O Hf O Hf O O O Hf O Hf O Hf O O O Hf O O Hf O O Hf O Hf O O O Hf O O O V V O V O O O Ta O O V O O O O O O O O O O Ta V O V O O", "tags": "0111011010010010000011001111000001011000110100110100011000110100110110001221211212112121121222211112112222122112222121112112211212111221221121221111111111111111111111111111", "positions_angstrom": [[3.617, 1.126, 7.412], [9.703, 3.551, 15.096], [6.926, 1.73, 11.081], [7.99, 0.92, 10.198], [2.63, 7.328, 5.585], [6.156, 6.432, 12.623], [1.504, 1.148, 10.795], [6.095, 4.151, 5.822], [7.747, 6.687, 12.543], [1.507, 3.139, 6.208], [9.418, 0.23, 6.039], [1.28, 8.082, 9.626], [2.141, 4.634, 5.969], [0.182, 6.115, 6.031], [6.092, 2.771, 10.17], [10.441, 2.784, 5.876], [6.279, 2.517, 6.012], [1.749, 6.162, 6.361], [7.219, 9.412, 6.891], [8.988, 1.961, 7.962], [1.762, 10.186, 11.461], [8.555, 4.424, 14.186], [2.459, 2.173, 5.311], [8.832, 9.543, 6.992], [2.075, 4.839, 12.651], [5.204, 6.586, 13.942], [9.512, 7.734, 10.899], [3.844, 8.847, 10.483], [9.32, 8.074, 6.595], [2.61, 7.685, 8.681], [4.846, 8.746, 6.352], [6.202, 2.205, 7.611], [6.778, 5.261, 6.813], [9.205, 7.362, 12.458], [9.443, 6.507, 6.967], [0.118, 1.155, 9.973], [5.92, 0.818, 11.98], [1.699, 2.822, 7.803], [9.465, 6.393, 8.598], [7.808, 2.2, 5.561], [1.29, 6.15, 12.116], [5.502, 6.909, 11.213], [3.26, 8.761, 6.128], [0.756, 5.806, 10.606], [5.09, 1.649, 5.296], [9.194, 1.832, 6.337], [2.762, 1.546, 9.847], [2.805, 8.985, 11.767], [9.324, 9.931, 8.49], [3.385, 6.791, 17.495], [3.969, 6.852, 8.994], [2.619, 8.9, 7.606], [6.53, 4.688, 8.312], [10.168, 4.364, 16.376], [1.699, 3.314, 13.109], [3.077, 2.262, 8.439], [6.088, 8.315, 7.258], [6.265, 6.781, 6.768], [10.499, 7.015, 9.79], [6.352, 2.819, 14.529], [3.602, 1.123, 5.781], [7.804, 2.596, 12.169], [8.343, 5.433, 6.468], [1.749, 6.509, 7.969], [9.217, 8.615, 13.499], [1.653, 8.879, 18.775], [5.746, 3.326, 8.689], [9.25, 0.896, 9.176], [4.942, 7.731, 9.966], [5.972, 8.356, 8.891], [3.092, 10.142, 5.278], [4.138, 3.494, 8.539], [6.003, 5.652, 16.685], [0.278, 8.048, 22.698], [0.327, 9.799, 24.653], [3.969, 9.747, 21.125], [1.693, 9.798, 23.178], [4.313, 9.216, 18.817], [9.139, 3.584, 19.31], [6.942, 2.791, 23.197], [4.754, 9.803, 16.902], [5.53, 1.046, 22.708], [1.794, 8.052, 16.814], [5.588, 0.137, 14.894], [9.533, 4.542, 24.289], [8.385, 6.052, 17.666], [8.385, 9.795, 24.718], [7.926, 6.367, 19.653], [8.082, 8.567, 17.064], [8.053, 4.541, 22.91], [0.414, 3.35, 14.054], [6.941, 6.292, 23.196], [3.128, 9.796, 24.713], [8.387, 6.295, 24.718], [1.692, 2.797, 23.176], [6.585, 0.114, 17.424], [5.236, 8.124, 20.554], [6.308, 8.85, 12.994], [4.232, 6.344, 20.44], [6.945, 9.793, 23.192], [2.938, 1.016, 19.58], [6.514, 7.755, 18.938], [5.571, 2.791, 24.669], [5.526, 4.54, 22.71], [1.691, 6.298, 23.178], [2.808, 8.048, 22.894], [4.011, 2.999, 21.197], [8.056, 8.043, 22.905], [9.532, 8.044, 24.288], [5.222, 4.542, 20.655], [8.979, 8.356, 19.725], [5.527, 8.037, 22.71], [8.386, 2.791, 24.722], [9.534, 1.044, 24.287], [5.572, 6.289, 24.669], [7.153, 1.383, 15.863], [0.276, 4.546, 22.697], [10.317, 4.86, 18.297], [2.019, 2.58, 16.446], [6.636, 6.336, 21.151], [0.329, 2.797, 24.654], [7.61, 9.603, 18.98], [1.405, 9.609, 21.02], [4.275, 4.545, 24.29], [5.571, 9.793, 24.659], [0.406, 7.839, 20.256], [1.748, 6.536, 20.882], [2.81, 1.045, 22.892], [6.582, 9.757, 20.753], [4.275, 8.044, 24.29], [6.768, 2.764, 21.083], [9.768, 6.009, 20.12], [2.639, 5.789, 19.159], [2.806, 4.55, 22.894], [0.328, 6.295, 24.655], [4.785, 1.336, 20.733], [0.281, 1.051, 22.696], [4.276, 1.044, 24.289], [0.014, 8.606, 15.921], [1.491, 4.224, 18.964], [8.058, 1.044, 22.902], [5.428, 3.799, 17.534], [3.129, 2.796, 24.705], [3.129, 6.298, 24.71], [7.977, 7.069, 15.188], [5.39, 10.131, 13.222], [8.968, 8.755, 15.26], [8.924, 2.182, 15.371], [3.342, 2.843, 15.646], [8.35, 10.287, 15.26], [4.108, 4.374, 18.857], [6.672, 4.601, 19.178], [7.623, 2.56, 19.328], [2.211, 7.517, 12.146], [2.659, 7.128, 15.142], [7.231, 3.687, 13.397], [5.58, 2.112, 19.057], [4.676, 2.027, 16.493], [3.953, 4.507, 15.962], [5.435, 8.042, 16.231], [3.007, 2.726, 13.91], [2.873, 9.664, 16.431], [7.261, 2.804, 17.35], [1.396, 2.314, 11.896], [3.735, 9.571, 12.986], [6.169, 4.758, 12.586], [4.309, 6.496, 15.676], [2.722, 9.907, 19.854], [8.426, 0.895, 19.342], [7.286, 7.01, 16.706], [10.43, 6.408, 12.978], [0.854, 6.696, 18.221]]}, "structure_after_r2SCAN": {"cell_angstrom": [10.5, 10.5, 30.0], "elements": "O Si Si O O Si Si O O Si O O O O O O Si Si O O O O O Si O O O O O Si O O Si Si Si O O O O O Si O Si O O Si O Si O O O O O O Si Si Si O Si O Si O O O O O Si Si Si O O O O O O O Hf O O Hf Hf O Hf O Hf O O Hf O O O Hf O O Hf O Hf O O Hf O O O O Hf O O O Hf Hf O O O Hf O Hf O Hf O O O Hf O Hf O Hf O O O Hf O O Hf O O Hf O Hf O O O Hf O O O V V O V O O O Ta O O V O O O O O O O O O O Ta V O V O O", "tags": "0111011010010010000011001111000001011000110100110100011000110100110110001221211212112121121222211112112222122112222121112112211212111221221121221111111111111111111111111111", "positions_angstrom": [[3.617, 1.126, 7.412], [9.842, 3.762, 15.093], [6.982, 1.792, 11.068], [7.99, 0.914, 10.186], [2.63, 7.328, 5.585], [6.222, 6.511, 12.585], [1.511, 1.186, 10.811], [6.095, 4.151, 5.822], [7.796, 6.817, 12.532], [1.507, 3.139, 6.208], [9.418, 0.23, 6.039], [1.275, 8.107, 9.597], [2.141, 4.634, 5.969], [0.182, 6.115, 6.031], [6.132, 2.819, 10.165], [10.441, 2.784, 5.876], [6.279, 2.517, 6.012], [1.749, 6.162, 6.361], [7.219, 9.412, 6.891], [8.988, 1.961, 7.962], [1.778, 10.231, 11.484], [8.694, 4.544, 14.092], [2.459, 2.173, 5.311], [8.832, 9.543, 6.992], [2.118, 4.923, 12.602], [5.298, 6.711, 13.894], [9.526, 7.799, 10.862], [3.824, 8.884, 10.439], [9.32, 8.074, 6.595], [2.61, 7.685, 8.681], [4.846, 8.746, 6.352], [6.202, 2.205, 7.611], [6.778, 5.261, 6.813], [9.255, 7.488, 12.439], [9.443, 6.507, 6.967], [0.115, 1.176, 9.997], [5.939, 0.949, 11.976], [1.699, 2.822, 7.803], [9.465, 6.393, 8.598], [7.808, 2.2, 5.561], [1.313, 6.226, 12.094], [5.536, 7.01, 11.209], [3.26, 8.761, 6.128], [0.755, 5.852, 10.6], [5.09, 1.649, 5.296], [9.194, 1.832, 6.337], [2.763, 1.551, 9.844], [2.845, 9.049, 11.769], [9.324, 9.931, 8.49], [3.521, 7.163, 17.408], [3.969, 6.852, 8.994], [2.619, 8.9, 7.606], [6.53, 4.688, 8.312], [10.299, 4.704, 16.286], [1.79, 3.398, 13.082], [3.077, 2.262, 8.439], [6.088, 8.315, 7.258], [6.265, 6.781, 6.768], [10.497, 7.046, 9.774], [6.49, 3.0, 14.431], [3.602, 1.123, 5.781], [7.92, 2.668, 12.101], [8.343, 5.433, 6.468], [1.749, 6.509, 7.969], [9.318, 8.786, 13.407], [1.813, 9.241, 18.712], [5.746, 3.326, 8.689], [9.26, 0.897, 9.179], [4.927, 7.765, 9.954], [5.972, 8.356, 8.891], [3.092, 10.142, 5.278], [4.138, 3.494, 8.539], [6.101, 5.985, 16.628], [0.432, 8.534, 22.612], [0.481, 10.285, 24.566], [4.121, 10.203, 21.037], [1.847, 10.284, 23.091], [4.433, 9.551, 18.757], [9.27, 4.022, 19.234], [7.096, 3.277, 23.11], [4.879, 10.07, 16.838], [5.684, 1.532, 22.621], [1.896, 8.424, 16.71], [5.633, 0.397, 14.854], [9.688, 5.028, 24.202], [8.513, 6.41, 17.566], [8.54, 10.281, 24.632], [8.063, 6.773, 19.551], [8.178, 8.905, 16.909], [8.207, 5.027, 22.823], [0.539, 3.452, 14.066], [7.096, 6.778, 23.11], [3.282, 10.282, 24.626], [8.542, 6.781, 24.632], [1.847, 3.283, 23.089], [6.689, 0.431, 17.359], [5.385, 8.557, 20.48], [6.449, 9.059, 13.068], [4.366, 6.798, 20.365], [7.099, 10.279, 23.105], [3.097, 1.423, 19.435], [6.667, 8.174, 18.844], [5.726, 3.277, 24.582], [5.68, 5.027, 22.623], [1.846, 6.784, 23.091], [2.962, 8.534, 22.807], [4.143, 3.464, 21.113], [8.21, 8.529, 22.818], [9.686, 8.53, 24.201], [5.367, 5.007, 20.587], [9.155, 8.784, 19.592], [5.682, 8.523, 22.623], [8.54, 3.277, 24.635], [9.688, 1.53, 24.2], [5.726, 6.776, 24.582], [7.267, 1.671, 15.845], [0.43, 5.032, 22.61], [10.464, 5.263, 18.208], [2.156, 2.833, 16.407], [6.783, 6.801, 21.055], [0.483, 3.283, 24.567], [7.77, 10.018, 18.921], [1.554, 10.094, 20.926], [4.429, 5.031, 24.204], [5.725, 10.28, 24.573], [0.546, 8.304, 20.221], [1.876, 6.984, 20.793], [2.964, 1.531, 22.805], [6.749, 10.184, 20.659], [4.429, 8.53, 24.204], [6.908, 3.216, 20.995], [9.912, 6.452, 20.007], [2.767, 6.215, 19.092], [2.96, 5.036, 22.808], [0.482, 6.781, 24.568], [4.895, 1.79, 20.68], [0.435, 1.537, 22.61], [4.43, 1.53, 24.202], [0.115, 9.013, 15.821], [1.633, 4.642, 18.883], [8.213, 1.53, 22.815], [5.522, 4.141, 17.492], [3.283, 3.282, 24.618], [3.283, 6.784, 24.623], [8.101, 7.316, 15.096], [5.449, 10.279, 13.232], [9.056, 9.064, 15.162], [9.079, 2.413, 15.476], [3.472, 3.1, 15.595], [8.39, 10.575, 15.054], [4.246, 4.808, 18.801], [6.803, 5.012, 19.099], [7.761, 2.991, 19.247], [2.247, 7.58, 12.124], [2.749, 7.443, 15.07], [7.379, 3.82, 13.286], [5.709, 2.52, 18.99], [4.81, 2.33, 16.449], [4.037, 4.791, 15.902], [5.543, 8.336, 16.095], [3.132, 2.88, 13.866], [3.006, 10.014, 16.353], [7.354, 3.174, 17.269], [1.446, 2.366, 11.903], [3.827, 9.621, 12.947], [6.266, 4.849, 12.482], [4.386, 6.78, 15.628], [2.868, 10.326, 19.76], [8.57, 1.325, 19.203], [7.401, 7.327, 16.599], [10.462, 6.51, 12.959], [0.998, 7.072, 18.081]]}, "run_times": ["melt and quench of 2 cells with the learned potential PET-MAD, 64 runs (172 atoms): 4,335 to 5,712 s each on 4 vCPUs (AMD EPYC).", "r²SCAN relaxation, 128 runs (172 atoms): 114 to 1,247 s each on 16 vCPUs (AMD EPYC, Intel Xeon).", "HSE06 single point, 4 runs (172 atoms): 740 to 2,369 s each on 16 vCPUs (AMD EPYC, Intel Xeon)."]}